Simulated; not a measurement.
{"formula": "TlCrO3", "space_group": "Pnma", "property": "surface energy and band edges", "of": {"face": "(1 2 1)", "termination": "O, with 2 O at 0.15 Å beneath it as cut"}, "method": {"name": "r²SCAN+U (U = 1 eV on Cr) on a slab, with HSE06 for the band edges that are marked so", "program": "dft", "known_error": "Magnets with a gap are untested, and on ten faces of other crystals ionisation energies were on average 0.8 eV too low in r²SCAN and 0.4 eV off in HSE06, and up to 1.7 and 1.1 too low. No slab in those tests had a U."}, "notes": ["The slab was started in the crystal's magnetic order, and no other was tried at the face.", "The band edges are the crystal's own, and leave out the face's states in the gap.", "The moments are sizes, for each element's outermost atoms, however deep those lie. Each is within a sphere whose radius is about 0.4 of its atom's shortest bond, so a change in that bond at the face changes the value by that alone.", "With a U, the d or f electrons at a face may have several states, and no other was sought.", "The slab is bare and stoichiometric. A learned potential (PET-OMat) chose its cut and starting positions, from which r²SCAN+U relaxed it, with its middle held. A reconstruction may have been missed.", "The remaining notes are on the crystal's structure and ground state.", "In our tests on oxides, the gap in r²SCAN with a U missed measured ones by 0.5 eV on average, and was about as often too wide as too narrow.", "r²SCAN+U can choose the wrong magnetic order, or give one to a crystal that really has none."], "values": {"surface_energy_J_per_m2": 1.28, "ionisation_energy_eV": 5.93, "electron_affinity_eV": 5.44, "ionisation_energy_hse06_eV": 6.68, "electron_affinity_hse06_eV": 5.28, "gap_at_face_eV": 0.39, "filled_surface_states_above_valence_top_eV": 0.1, "tensile_surface_stress_averaged_over_directions_N_per_m": 1.4, "outer_atoms_move_out_from_slab_middle_A": {"O": -0.2}, "moment_within_spheres_of_topmost_atoms_μB": {"Cr": 2.29}, "their_moment_within_spheres_in_the_crystal_μB": {"Cr": 2.41}}, "structure": {"cell": {"a": 5.43, "b": 7.675, "c": 5.323}, "sites": [["Tl", "4c", 0.0477, 0.25, 0.4853], ["Cr", "4a", 0, 0, 0], ["O", "4c", 0.4525, 0.25, 0.6068], ["O", "8d", 0.2014, 0.5571, 0.699]], "relaxed_in": "r²SCAN+U (U = 1 eV on Cr)", "starting_structure": "a calculated one from the Materials Project", "slab": {"atoms": 120, "thickness_A": 16.2, "surface_cell": {"a": 7.6, "b": 10.8, "gamma": 90.8}}}, "ground_state": {"method": "r²SCAN+U", "program": "dft", "energy_above_hull_meV_per_atom": 50, "magnetic_order": "antiferromagnetic"}, "notes_on_the_results": {"notes": ["The cut breaks 9.7 Cr–O (1.99 to 2.02 Å) and 7.3 Tl–O (2.23 to 2.52 Å) bonds per nm², besides 7.3 Tl–O (2.75 Å) contacts, for the two new faces together.", "The values leave out spin–orbit coupling, which takes the crystal's gap from 0.49 to 0.50 eV, and can move both band edges."]}, "run_times": {"this_property": ["The learned potential PET-OMat, first guess at the structure, which DFT may not use (20 atoms): 7 s on 4 vCPUs (Intel Xeon).", "The learned potential PET-OMat, screening and relaxations of candidate slabs, 4 runs: from 2.4 min (at most 96 atoms, 1 face) to 3.6 min (at most 200 atoms, 2 faces) on 16 vCPUs, summing to 11 min.", "r²SCAN+U relaxation in a fixed cell, 7 runs (spin-polarised, cell with vacuum): from 31 s (40 atoms, 15 k-points, 5 steps) to 4.1 min (120 atoms, 9 k-points, 6 steps) on 16 vCPUs, summing to 18 min.", "r²SCAN+U single point, 15 runs (spin-polarised): from 11 s (20 atoms, 168 k-points) to 12 min (60 atoms, 110 k-points, cell with vacuum) on 16 vCPUs, summing to 37 min.", "r²SCAN+U single point with band energies, 3 runs (spin-polarised): from 11 s (20 atoms, 96 k-points, bands at 1 k-point) to 3.1 min (120 atoms, 12 k-points, bands at 17 k-points, cell with vacuum) on 16 vCPUs (AMD EPYC), summing to 6.0 min.", "r²SCAN+U single point with band energies (20 atoms, 32 k-points, bands at 1 k-point, spin-polarised): 14 s on 4 vCPUs (AMD EPYC).", "HSE06 single point with band energies (20 atoms, 32 k-points, bands at 1 k-point, spin-polarised): 52 s on 16 vCPUs (AMD EPYC).", "HSE06 single point, 3 runs (spin-polarised, cell with vacuum): from 4.5 min (40 atoms, 12 k-points) to 14 min (80 atoms, 6 k-points) on 16 vCPUs (AMD EPYC), summing to 23 min.", "Together these used 26 vCPU-hours.", "These runs were for 3 cuts of its faces together."]}}